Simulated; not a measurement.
{"formula": "Sc6In2N", "space_group": "Fm-3m", "property": "electric field gradients and quadrupole couplings", "method": {"name": "r²SCAN", "program": "dft", "known_error": "In our tests on 74 crystals, none a known magnet or with a U, 83 quadrupole couplings lay typically 10% from the measured ones, but small ones can be far off, and in four salts with nearly degenerate d orbitals Fe's Mössbauer splittings were mostly 1.6 to 3 times too large."}, "notes": ["The gradients are for atoms at rest. Vzz is the tensor's principal value of largest size. A coupling is the size of eQVzz/h, for the isotope's tabulated quadrupole moment Q (Stone, IAEA, INDC(NDS)-0833, 2021).", "Spin–orbit coupling is left out, which can move the gradients at and beside In. In our tests it moved some heavy elements' by next to nothing, and Bi's in Bi₂Se₃ by over half.", "The gradients are those of the magnetic state, whose order, uneven filling of the orbitals or slight distortion can give a site a gradient or an asymmetry that the structure's symmetry forbids. Where it makes a site's atoms differ, the largest is given. An NQR line leaves out the hyperfine field of that order, which would split it."], "caution": "The crystal's structure or ground state is in some doubt; see the notes after the results.", "structure": {"cell": {"a": 9.006}, "sites": [["Sc", "24e", 0.2448, 0, 0], ["In", "8c", 0.25, 0.25, 0.25], ["N", "4a", 0, 0, 0]], "relaxed_in": "r²SCAN", "starting_structure": "a calculated one from the Alexandria database"}, "values": {"sites": {"Sc": {"Vzz_1e21_V_per_m2": -4.51, "asymmetry": 0.0, "Vzz_axis": "along ⟨100⟩ (towards a neighbouring N)", "isotope": "45Sc", "quadrupole_coupling_size_MHz": 24.0, "highest_NQR_line_MHz": 5.14}, "In": {"Vzz_1e21_V_per_m2": 0.0}, "N": {"Vzz_1e21_V_per_m2": 0.0}}}, "ground_state": {"method": "r²SCAN", "program": "dft", "energy_above_hull_meV_per_atom": 44, "magnetic_order": "ferromagnetic", "kind_of_order_is_decided_in_this_method": false}, "notes_on_the_results": {"notes": ["Among the atoms of Sc, Vzz lies along 3 different directions.", "The remaining notes are on the crystal's structure and ground state.", "The magnetic order is undecided, since the lowest states are too close to rank with confidence. DFT often gives a metal weak moments that the real one lacks, so this one's may not be real."]}, "run_times": {"this_property": ["r²SCAN single point with electric field gradients (9 atoms, 13×13×13 k-mesh, spin-polarised): 19 s on 16 vCPUs (AMD EPYC).", "r²SCAN single point with electric field gradients (9 atoms, 1,024 k-points, spin-polarised): 33 s on 4 vCPUs (AMD EPYC).", "Together these used 7.3 vCPU-minutes."]}}